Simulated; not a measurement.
{"formula": "Ag3Sn", "space_group": "I4/mmm", "property": "plasma frequency and Fermi velocity", "method": {"name": "r²SCAN", "program": "The DFT code and BoltzTraP2 26.3.1", "known_error": "In our tests on 28 metals, its plasma frequencies missed the measured ones by 13% in the median and were mostly too high, most of all in the magnets Fe and FeSn, at 1.7 and 2.6 times the measured."}, "notes": ["BoltzTraP2 interpolated the bands from 13022 irreducible k-points. The sums over the Fermi surface are at 300 K, without spin–orbit coupling. The plasma frequency is Drude's, unscreened. All electrons are taken to have one mean free path λ, which isn't calculated. Correlations that make electrons heavier are left out.", "The remaining notes are on the crystal's structure and ground state.", "r²SCAN puts grey tin, the reference for Sn, about 0.1 eV per atom too far below white tin, the metal (against the real difference in Mehl et al., arXiv:2010.07168). So a metal's formation energy can be about 0.1 eV too high for each Sn atom, as our fit to measured intermetallics also finds, with a wide scatter. That changes its energy above the hull only where elemental Sn is a competing phase."], "caution": "The crystal's structure or ground state is in some doubt; see the notes after the results.", "structure": {"cell": {"a": 4.24, "c": 8.396}, "sites": [["Ag", "2a", 0, 0, 0], ["Ag", "4d", 0, 0.5, 0.25], ["Sn", "2b", 0, 0, 0.5]], "relaxed_in": "r²SCAN", "starting_structure": "a calculated one from the Alexandria database"}, "values": {"plasma_frequency_eV": 6.98, "rms_fermi_velocity_1e5_m_per_s": 10.6, "resistivity_times_mean_free_path_1e-16_ohm_m2": 11.4, "lowest_plasma_frequency_eV": 6.49, "highest_plasma_frequency_eV": 7.22, "resistivity_times_mean_free_path_along_best_axis_1e-16_ohm_m2": 10.9, "resistivity_times_mean_free_path_along_worst_axis_1e-16_ohm_m2": 12.8}, "ground_state": {"method": "r²SCAN", "program": "dft", "energy_above_hull_meV_per_atom": 42, "magnetic_order": "none"}, "notes_on_the_results": {"notes": ["The plasma frequency is 7.22 eV in the ab plane and 6.49 along c, with a root mean square of 6.98.", "The resistivity times λ is 10.9 × 10⁻¹⁶ Ω m² in the ab plane and 12.8 along c, with a harmonic mean of 11.4.", "The remaining notes are on the crystal's structure and ground state.", "Another structure of this formula, one built by analogy in space group Cmcm, lies 23 meV per atom below the crystal.", "Another structure of this formula, a measured one (COD 9011118) in space group Pmmn, lies 21 meV per atom below the crystal."]}, "run_times": {"this_property": ["r²SCAN single point with band energies, 8 runs (4 atoms, 600 k-points): from 8 s (bands at 100 k-points) to 16 s (bands at 625 k-points) on 4 vCPUs (AMD EPYC), summing to 86 s.", "r²SCAN single point with band energies, 11 runs (4 atoms, 600 k-points): from 7 s (bands at 1,547 k-points) to 12 s (bands at 1,860 k-points) on 16 vCPUs (AMD EPYC), summing to 1.8 min.", "BoltzTraP2, band interpolation and Boltzmann transport, 4 runs (4 atoms, 4 bands): from 8 s (278 irreducible k-points) to 28 s (1,590 irreducible k-points) on 4 vCPUs (AMD EPYC), summing to 59 s.", "BoltzTraP2, band interpolation and Boltzmann transport, 2 runs (4 atoms, 4 bands): 1.7 min (4,641 irreducible k-points) and 14 min (13,022 irreducible k-points) on 32 vCPUs.", "Together these used 8.9 vCPU-hours."]}}